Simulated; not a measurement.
{"formula": "SrMg3Cl8", "space_group": "R-3m", "property": "Bader charges", "method": {"name": "r²SCAN+rVV10, with Bader's analysis of the density", "program": "our DFT code", "known_error": "In our tests on over 100 crystals, our DFT code's and VASP's mean charges of an element differed by 0.01 e in the median, and by about 0.3 e at most, in perchlorates, where our DFT code's match a calculation with all the electrons."}, "notes": ["A Bader charge is not an oxidation state: in a salt it's usually smaller, and in an alloy it also counts how the atoms share the space.", "Our own script averages the atoms' charges, and gives any maximum of the density on a bond between two like atoms of a non-metal or metalloid to those atoms.", "The remaining notes are on the crystal's structure and ground state.", "The gap of a halide in r²SCAN+rVV10 is typically 25 to 35% too narrow, by our tests."], "values": {"mean_charges_e": {"Sr": 1.64, "Mg": 1.74, "Cl": -0.86}, "mean_basin_volumes_Å3": {"Sr": 19.5, "Mg": 5.5, "Cl": 32.3}}, "structure": {"cell": {"a": 7.252, "c": 20.566}, "sites": [["Sr", "3a", 0, 0, 0], ["Mg", "9d", 0.5, 0, 0.5], ["Cl", "6c", 0, 0, 0.2349], ["Cl", "18h", 0.1633, 0.8367, 0.0985]], "relaxed_in": "r²SCAN+rVV10", "starting_structure": "a calculated one from the Alexandria database"}, "ground_state": {"method": "r²SCAN+rVV10", "program": "our DFT code", "energy_above_hull_meV_per_atom": 44, "magnetic_order": "none"}, "notes_on_the_results": {"notes": ["The basins leave out 6% of the cell, where the density is under 0.001 electrons per bohr³."]}, "run_times": {"this_property": ["Our DFT code, r²SCAN+rVV10 single point with Bader charges (12 atoms, 5×5×5 k-mesh): 30 s on 4 vCPUs (Intel Xeon)."]}}